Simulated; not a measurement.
{"formula": "AgS2O7", "space_group": "P-1", "property": "refractive index and optical absorption", "method": {"name": "r²SCAN by independent particles, moved to HSE06's gap, without excitons, local fields, phonons or spin–orbit coupling", "program": "dft", "known_error": "We have no test on magnets, and in our tests on 54 other crystals with direct gaps over 1.2 eV, it missed the refractive index measured below the gap by 3% on average."}, "notes": ["The onsets share the error of HSE06's gap. We have no test on such magnets, and in our tests on 44 magnetic insulators of 3d metals HSE06 missed the measured gap by 0.7 eV on average.", "Coordinates of k are in the reciprocal axes of the conventional cell.", "The remaining notes are on the crystal's structure and ground state.", "r²SCAN can choose the wrong magnetic order, or give one to a crystal that really has none."], "caution": "Some of these results are doubtful; see the notes after them.", "structure": {"cell": {"a": 5.218, "b": 6.884, "c": 8.715, "alpha": 90.74, "beta": 94.06, "gamma": 102.46}, "sites": [["Ag", "1a", 0, 0, 0], ["Ag", "1h", 0.5, 0.5, 0.5], ["S", "2i", 0.0433, 0.6344, 0.2548], ["S", "2i", 0.3224, 0.7462, 0.7933], ["O", "2i", 0.086, 0.2981, 0.6223], ["O", "2i", 0.1303, 0.8726, 0.8017], ["O", "2i", 0.1375, 0.779, 0.1398], ["O", "2i", 0.1796, 0.5267, 0.8507], ["O", "2i", 0.2483, 0.5256, 0.2978], ["O", "2i", 0.3626, 0.7233, 0.6301], ["O", "2i", 0.451, 0.2048, 0.1009]], "relaxed_in": "r²SCAN", "starting_structure": "a guess, made by putting other elements into another crystal's structure, and relaxing or resizing it with learned potentials"}, "values": {"refractive_index_at_long_wavelengths": 2.01, "electronic_permittivity": 4.14, "refractive_index_at_589_nm": 3.08, "refractive_index_at_589_nm_by_polarisation": {"at 14° from c": 3.72, "at 45° from a": 1.66, "at 35° from b": 4.01}, "birefringence_at_long_wavelengths": 0.828, "birefringence_at_589_nm": 2.355, "abbe_number": null, "onset_of_direct_absorption_at_1_per_μm_eV": 1.99, "onset_above_band_gap_eV": 0.01, "onset_of_direct_absorption_at_10_per_μm_eV": 2.03, "direct_absorption_at_589_nm_per_μm": 40, "efficiency_of_an_ideal_solar_cell_0.5_μm_thick_by_direct_absorption_percent": 22.8}, "ground_state": {"method": "r²SCAN", "program": "dft", "energy_above_hull_meV_per_atom": 0, "magnetic_order": "ferrimagnetic", "kind_of_order_is_decided_in_this_method": false}, "notes_on_the_results": {"notes": ["Every transition is moved up by 1.37 eV, which makes the least direct gap 1.99 eV, as in HSE06. That is also its band gap, to within 0.02 eV.", "The transition across r²SCAN's least direct gap, at a point near k = (−0.13, 0.24, 0.39), is weak: its Kane energy 2|p|²/m is 0.16 eV, as a mean over polarisations. No transition at that point up to 3.0 eV higher has a mean Kane energy of 1 eV. But absorption is strong just above that gap, so the transition across the least direct gap doesn't describe the edge.", "Some polarisation reaches 1 per μm at 1.99 eV, and at 2.75 eV all of them do, a spread of 0.75 eV. The first polarisation lies at 44° from c and the last at 48° from a, 86° apart.", "Up to 9 eV, the mean ε₂, smoothed, has peaks of 7.7 at 2.1 eV, 3.2 at 2.9 eV, 0.96 at 3.9 eV and 0.52 at 5.2 eV.", "Light of 589 nm lies above the direct gap, so the index there is the real part of a complex one, which we haven't tested and which can change fast with the wavelength. The mean index doesn't rise from 656 nm to 486, where it is 2.70 and 1.41, so it has no Abbe number.", "The mean indices, the absorption, its onsets and the efficiency are from n and k averaged over the three principal polarisations, whose permittivities are the eigenvalues of the complex tensor. The electronic permittivity is the mean of those eigenvalues in the static limit, and so needn't be the mean index squared. At 589 nm the three polarisations have indices of 1.65, 2.96 and 4.64, and coefficients 4πk/λ of 0.12, 34 and 86 per μm. The principal polarisations aren't all linear here, so their indices differ from those of linear ones, which give the birefringence. The onsets that are given for single polarisations are for linear ones, which needn't be these. Where the polarisations differ much, a real film or powder can be far from their mean, depending on its grains' size and orientation.", "Sunlight (AM1.5G) offers 14.9 mA/cm² above the band gap of 1.98 eV, of which a film 500 nm thick on a mirror, with no reflection at its front, absorbs 14.7. With only the radiative loss of a perfect absorber with that gap, a film's efficiency would be 22.8%. That is as uncertain as the absorption near the edge.", "The shift exceeds the gap that it corrects, so the strength of the absorption near the edge is uncertain. Where that absorption is strong, the index is uncertain too, even at long wavelengths. In a magnet one shift for all transitions is crude, and those within an ion's own shell, which colour many such crystals, are missing. Local fields, which are strong in a molecule or a molecular ion, would lower the index most along its bonds, and can halve the birefringence.", "The remaining notes are on the crystal's structure and ground state.", "Its opposed Ag moments are equal, as in an antiferromagnet, and it counts as ferrimagnetic only because no symmetry relates their sites.", "Without a U, the gap in r²SCAN of a compound with moments on an open d shell can be several times too narrow."]}, "run_times": {"this_property": ["HSE06 single point with band energies (20 atoms, 24 k-points, bands at 11 k-points, spin-polarised): 59 s on 16 vCPUs (AMD EPYC).", "r²SCAN single point with independent-particle optics, 2 runs (20 atoms, 140 k-points, spin-polarised): 54 s (1 k-point for the optics, 27 empty bands) and 14 min (64 empty bands) on 16 vCPUs (AMD EPYC).", "Together these used 4.3 vCPU-hours."]}}